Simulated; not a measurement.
{"formula": "KMgMoF6", "space_group": "Imma", "property": "effective masses", "method": {"name": "r²SCAN+U without spin–orbit coupling or phonons, as the bare bands' conductivity masses, averaged over each edge's carriers at 300 K", "program": "The DFT code and BoltzTraP2 26.3.1"}, "notes": ["A carrier's mass is the harmonic mean over directions.", "The distance to the next band is the least at one k-point, among the states within 0.1 eV of the edge.", "A density-of-states mass is that of one band with both spins which would hold as many carriers.", "The moments are held in their order, which a real crystal may have lost at 300 K. Another order, even of nearly the same energy, can halve or double a heavy mass.", "Values are capped at 50 mₑ. A heavier mass is only rough, and the interpolation's noise can make it far too light.", "These masses can depend strongly on the U, and with the same U two codes differed by a quarter in one of our tests. Real carriers in such a crystal may hop as small polarons, which are left out.", "Coordinates of k are in the reciprocal axes of the conventional cell.", "The remaining notes are on the crystal's structure and ground state.", "The gap in r²SCAN+U may be too narrow, but a U on Mo or W can also open a gap in a crystal that is really a metal.", "r²SCAN+U can choose the wrong magnetic order, or give one to a crystal that really has none."], "caution": "Some of these results are doubtful; see the notes after them.", "structure": {"cell": {"a": 7.317, "b": 7.555, "c": 10.576}, "sites": [["K", "4e", 0, 0.25, 0.545], ["Mg", "4c", 0.25, 0.25, 0.25], ["Mo", "4a", 0, 0, 0], ["F", "4e", 0, 0.25, 0.2962], ["F", "4e", 0, 0.25, 0.917], ["F", "16j", 0.2152, 0.0657, 0.1159]], "relaxed_in": "r²SCAN+U (U = 2.7 eV on Mo)", "starting_structure": "a calculated one from the Alexandria database"}, "values": {"electron_mass_mₑ": 0.95, "electron_masses_by_direction_mₑ": {"along b": 0.54, "along c": 1.4, "along a": 1.6}, "electron_density_of_states_mass_mₑ": 0.64, "effective_density_of_conduction_states_at_300_K_per_cm3": 1.3e+19, "conduction_bottom_at": "Γ", "distance_to_the_next_conduction_band_of_its_spin_eV": 0.39, "distance_to_the_conduction_bottom_of_the_other_spin_eV": 0.07, "hole_mass_mₑ": 4.0, "hole_masses_by_direction_mₑ": {"along b": 1.4, "along a": 49, "along c": "over 50"}, "hole_density_of_states_mass_mₑ": 4.7, "effective_density_of_valence_states_at_300_K_per_cm3": 2.6e+20, "valence_top_at": "zone-boundary point k = (0, 0, 1)", "distance_to_the_next_valence_band_of_its_spin_eV": 0.23, "distance_to_the_valence_top_of_the_other_spin_eV": 2.85}, "ground_state": {"method": "r²SCAN+U", "program": "dft", "energy_above_hull_meV_per_atom": 31, "magnetic_order": "ferromagnetic", "kind_of_order_is_decided_in_this_method": false}, "notes_on_the_results": {"notes": ["Holes, whose edge lies at the zone-boundary point k = (0, 0, 1): 1.41 mₑ along b, 49.3 along a and 51 along c, with a harmonic mean of 4.02. Their density-of-states mass, that of one band with both spins which would hold as many carriers as all their valleys do, is 4.70 mₑ. At the edge's own wavevector, the next band of its spin lies 0.32 eV lower. Among the states within 0.1 eV of the edge, that vertical distance falls to about 0.23 eV. The other spin's edge lies about 2.85 eV lower.", "The remaining notes are on the crystal's structure and ground state.", "The magnetic order is undecided, since the lowest states are too close to rank with confidence.", "The gap depends on the order: in r²SCAN+U and on the same k-points, another state, with opposed spins and no net moment, has a gap that is 0.33 eV wider."], "on_the_method": {"known_error": "We have no test on magnets or on bands as narrow as its holes', whose masses depend strongly on the functional and the U, and whose real carriers often hop as small polarons."}}, "run_times": {"this_property": ["r²SCAN+U single point with band energies, 5 runs (18 atoms, 128 k-points, spin-polarised): from 16 s (bands at 38 k-points) to 62 s (bands at 250 k-points) on 16 vCPUs (Intel Xeon), summing to 3.6 min.", "BoltzTraP2, band interpolation and Boltzmann transport (18 atoms, 7 bands, 494 irreducible k-points): 5 s on 4 vCPUs (Intel Xeon).", "Together these used 58 vCPU-minutes."]}}